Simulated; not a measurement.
{"formula": "TaGeSi", "space_group": "P4/nmm", "property": "plasma frequency and Fermi velocity", "method": {"name": "r²SCAN", "program": "The DFT code and BoltzTraP2 26.3.1", "known_error": "In our tests on 28 metals, its plasma frequencies missed the measured ones by 13% in the median and were mostly too high, most of all in the magnets Fe and FeSn, at 1.7 and 2.6 times the measured."}, "notes": ["BoltzTraP2 interpolated the bands from 207 irreducible k-points. The sums over the Fermi surface are at 300 K, without spin–orbit coupling. The plasma frequency is Drude's, unscreened. All electrons are taken to have one mean free path λ, which isn't calculated. Correlations that make electrons heavier are left out."], "caution": "The crystal's structure or ground state is in some doubt; see the notes after the results.", "values": {"plasma_frequency_eV": 4.23, "rms_fermi_velocity_1e5_m_per_s": 5.18, "resistivity_times_mean_free_path_1e-16_ohm_m2": 14.9, "lowest_plasma_frequency_eV": 3.06, "highest_plasma_frequency_eV": 4.71, "resistivity_times_mean_free_path_along_best_axis_1e-16_ohm_m2": 12.2, "resistivity_times_mean_free_path_along_worst_axis_1e-16_ohm_m2": 26.2}, "structure": {"origin_choice": 2, "cell": {"a": 3.452, "c": 8.089}, "sites": [["Ta", "2c", 0.25, 0.25, 0.2482], ["Ge", "2c", 0.25, 0.25, 0.5939], ["Si", "2a", 0.75, 0.25, 0]], "relaxed_in": "r²SCAN", "starting_structure": "a calculated one from the Alexandria database"}, "ground_state": {"method": "r²SCAN", "program": "dft", "energy_above_hull_meV_per_atom": 94, "magnetic_order": "none"}, "notes_on_the_results": {"notes": ["The plasma frequency is 4.71 eV in the ab plane and 3.06 along c, with a root mean square of 4.23. On their own k-mesh, these sums have 0.41 states per eV and atom at the Fermi level.", "The resistivity times λ is 12.2 × 10⁻¹⁶ Ω m² in the ab plane and 26.2 along c, with a harmonic mean of 14.9.", "The remaining notes are on the crystal's structure and ground state.", "Another structure of this formula, one from the Materials Project in space group P3_212, lies 10 meV per atom below the crystal."]}, "run_times": {"this_property": ["r²SCAN single point with band energies, 3 runs (6 atoms, 432 k-points): from 10 s (bands at 84 k-points) to 13 s (bands at 320 k-points) on 4 vCPUs (AMD EPYC), summing to 36 s.", "BoltzTraP2, band interpolation and Boltzmann transport, 2 runs (6 atoms, 4 bands): 5 s (84 irreducible k-points) and 6 s (207 irreducible k-points) on 4 vCPUs (AMD EPYC).", "Together these used 3.1 vCPU-minutes."]}}